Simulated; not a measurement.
{"formula": "V3Ru5", "space_group": "Pbam", "property": "optical response and colour of a metal", "method": {"name": "r²SCAN", "program": "dft", "known_error": "In our tests on 21 metals, its reflectance near 633 nm missed the measured one by 4 percentage points in the median, but by 19 to 28 in copper, TiN and AuAl₂, and in an earlier test by 38 in VN."}, "notes": ["The spectrum is that of independent particles, without local fields or spin–orbit coupling. The free electrons' damping isn't calculated, but taken as 0.1 eV. The transitions between bands are smeared by 0.1 eV, and their lifetimes, which would smooth peaks and dips, are left out.", "A reflectance is a flat surface's at normal incidence, and the colour is that of its mirror reflection in daylight. They and ε are means over polarisations. The film is free-standing and has that mean ε, and the sunlight is AM1.5G. The sphere is far smaller than the wavelength, and a value for a range is a mean over photon energy.", "The lowest plasmon is taken as the first energy at which ε₁ rises through zero with an ε₂ under 2, or under 5 if that zero is sharp. The strongest peak of energy loss can lie far higher. Over 8 eV ε₁ often grazes zero, so the plasmon can be many eV wide, and another zero could have counted. Its energy hasn't been tested against measurement."], "structure": {"cell": {"a": 5.202, "b": 10.064, "c": 4.111}, "sites": [["V", "2a", 0, 0, 0], ["V", "4h", 0.1477, 0.359, 0.5], ["Ru", "2c", 0, 0.5, 0], ["Ru", "4g", 0.1346, 0.7699, 0], ["Ru", "4h", 0.1746, 0.109, 0.5]], "relaxed_in": "r²SCAN", "starting_structure": "a guess, made by putting other elements into another crystal's structure, and relaxing or resizing it with learned potentials"}, "values": {"unscreened_plasma_energy_of_free_electrons_eV": 3.43, "least_unscreened_plasma_energy_over_polarisations_eV": 3.07, "polarisation_of_plasmon_and_onset": "along c", "lowest_plasmon_eV": 10.98, "interband_onset_eV": null, "reflectance_percent": {"450 nm": 68, "550 nm": 67, "633 nm": 65, "650 nm": 65}, "permittivity_at_633_nm": {"ε1": 15, "ε2": 52}, "interband_ε2": {"0.5 eV": 65, "0.75 eV": 50, "1 eV": 51, "1.25 eV": 51, "1.5 eV": 53, "2 eV": 52, "3 eV": 39, "5 eV": 10}, "colour_CIELAB": {"L*": 85, "a*": 0, "b*": -1, "C*": 1}, "sunlight_absorbed_by_an_opaque_piece_percent": 34, "daylight_through_a_10_nm_film_percent": 6, "width_of_hyperbolic_range_eV": 0.0, "absorption_of_a_small_sphere_in_water_um2_per_um3": {"400 to 700 nm": 5.4, "700 to 1350 nm": 2.0}, "mean_interband_ε2_from_800_to_2500_nm": 52}, "ground_state": {"method": "r²SCAN", "program": "dft", "energy_above_hull_meV_per_atom": 0, "magnetic_order": "none"}, "notes_on_the_results": {"notes": ["The free electrons' plasma energy is 3.43 eV (3.6 along a, 3.1 along b and 3.6 along c). The plasmon is given for light polarised along c, where the crystal conducts best. That polarisation's ε₁ first rises through zero at 0.38 eV, but with an ε₂ of 94 that is too damped to count as a plasmon. The lowest zero that is sharp, or has little loss, is the plasmon at 10.98 eV.", "For light polarised along c, the ε₂ of the transitions between bands is already over 1 at 0.3 eV, the lowest energy that is looked at, so no onset is given. A clear window, in which it stays under 1 just above the plasmon, is looked for only where the plasmon lies under 5 eV.", "At 633 nm, depending on the polarisation, it reflects 66% along a, 63% along b and 66% along c, a contrast of 3 points.", "The absorption of a small sphere of it in water has no strong, clear peak between 0.5 and 5 eV, but rises to 33 μm² per μm³ by 5 eV. The sphere's plasmon needs ε₁ near −3.5 and a small ε₂.", "From 0.33 eV to 0.53 eV, ε₁ is negative for one polarisation and positive for another, and that is the widest of several such stretches. But to count as hyperbolic it has to be larger in size than ε₂ in both, and no such range is 0.05 eV wide. Within that stretch it comes nearest at 0.41 eV, where ε is −17 + 89i along a, 15 + 83i along b and 7.2 + 90i along c."]}, "run_times": {"this_property": ["r²SCAN single point with independent-particle optics (16 atoms, 288 k-points, 144-point k-mesh for the optics, 268 bands, k·p interpolation between the k-points): 9.2 min on 4 vCPUs (Intel Xeon)."]}}